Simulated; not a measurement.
{"formula": "NbAs", "space_group": "I4_1md", "property": "orbital make-up of the electronic states", "method": {"name": "r²SCAN, with Löwdin's projections of the states", "program": "our DFT code", "known_error": "In our tests on 61 crystals, our DFT code and VASP agreed within 0.05 eV on a centre and 1 point on a share nine times in ten, but another choice of orbitals often changes a share by 10 to 60% of itself, and typically moves a centre by 0.1 eV, or by 0.3 for an early metal's d and 0.7 for a metal's p."}, "notes": ["Our DFT code projects the states on free atoms' orbitals, made orthogonal by Löwdin's method, and our own script averages over energy, so counts and shares are approximate.", "A shell's centre is the mean energy of the middle 80% of its filled states, over all its element's atoms, and its marks are the means around their 10% and 90% points. Its count includes its share of the bonds, so a formally empty shell has one too.", "Energies are from the Fermi level, and states are counted down to −17 eV. A shell may have gaps between its marks, so its centre is a mean and needn't be a level. Weight in a distant band can pull a mark far out, and the centre too.", "Densities of states are of both spins, and are converged to about 5%, except beside narrow peaks and in dips. Those at the Fermi level are averaged over about 0.1 eV, so beside a steep edge they take in its tail.", "The rest of the states lies in shells that aren't named, such as most elements' outer s, or in no orbital, as between the atoms. Most metals' empty p shells aren't projected on, so their neighbours' counts and shares take in part of that weight."], "caution": "The crystal's structure or ground state is in some doubt; see the notes after the results.", "structure": {"cell": {"a": 3.458, "c": 11.763}, "sites": [["Nb", "4a", 0, 0, 0], ["As", "4a", 0, 0, 0.4178]], "relaxed_in": "r²SCAN", "starting_structure": "a measured one from the Crystallography Open Database"}, "values": {"filled_shells": {"Nb 4d": {"electrons_per_atom": 4.3, "centre_eV": -2.65, "lower_mark_eV": null, "upper_mark_eV": -0.7}, "As 4s": {"electrons_per_atom": 1.5, "centre_eV": -11.7, "lower_mark_eV": -12.7, "upper_mark_eV": -9.6}, "As 4p": {"electrons_per_atom": 3.5, "centre_eV": -3.86, "lower_mark_eV": -5.8, "upper_mark_eV": -1.9}}, "states_at_the_fermi_level_per_eV_per_atom": 0.062, "mean_states_per_eV_per_atom_in_ranges_from_the_fermi_level": {"−1.5 to 0 eV": 0.64, "−0.3 to 0 eV": 0.12, "0 to 0.3 eV": 0.21, "0 to 1.5 eV": 0.49}, "shares_at_the_fermi_level_percent": {"Nb 4d": 88, "As 4p": 9, "the rest": 2}, "states_at_the_fermi_level_per_eV_per_atom_of_its_element": {"Nb 4d": 0.11, "As 4s": 0.0, "As 4p": 0.012}}, "ground_state": {"method": "r²SCAN", "program": "our DFT code", "energy_above_hull_meV_per_atom": 0, "magnetic_order": "none"}, "notes_on_the_results": {"notes": ["Part of Nb 4d lies far down, among the s bands, which pull its lower mark down to −7.4 eV, so that isn't given as a value.", "Within 1.5 eV of the Fermi level the density of states, per eV and atom and averaged over about 0.1 eV, is highest (1.11) at −0.75 eV. It stays above half of that from −1.53 to −0.53 eV. Within 1.5 eV of the Fermi level it is lowest (0.049) at −0.05 eV.", "The remaining notes are on the crystal's structure and ground state.", "Only estimates put some other structures of this formula higher, so one may still be lower. They rest partly on a stored DFT result in ABINIT's r²SCAN, shifted by a fit to the scale of our DFT code's r²SCAN, and partly on a structure that a learned potential relaxed, and DFT didn't.", "The ground state's bands, in r²SCAN, touch or overlap only slightly, and that functional can close a real gap."]}, "run_times": {"this_property": ["Our DFT code, r²SCAN single point with density of states (4 atoms, 11×11×11 k-mesh, 20×20×20 k-mesh for the density of states): 37 s on 4 vCPUs (AMD EPYC)."]}}